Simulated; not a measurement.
{"formula": "Na2Ti6O13", "space_group": "C2/m", "property": "relaxed structure and ground state", "method": {"name": "PBE+D3", "program": "dft", "in_general": "The crystal is relaxed with density functional theory in a plane-wave PAW code, using PBE+D3, with spin. That is PBE, a GGA functional, with the D3(BJ) correction for dispersion forces. DFT starts from a learned potential's guess (PET-MAD or PET-OMat) where that lies near the starting structure, and from the starting structure too where the guess goes far. A few collinear magnetic orders are tried wherever a moment survives, and the relaxation keeps the starting symmetry unless such an order lowers it. All this is at 0 K, for perfectly ordered crystals, without zero-point energy, spin–orbit coupling or a Hubbard U."}, "structure": {"cell": {"a": 15.067, "b": 3.733, "c": 9.224, "beta": 98.92}, "sites": [["Na", "4i", 0.4617, 0, 0.2696], ["Ti", "4i", 0.1148, 0, 0.0963], ["Ti", "4i", 0.1648, 0, 0.436], ["Ti", "4i", 0.2265, 0, 0.7692], ["O", "2a", 0, 0, 0], ["O", "4i", 0.0686, 0, 0.2923], ["O", "4i", 0.1245, 0, 0.6142], ["O", "4i", 0.1625, 0, 0.913], ["O", "4i", 0.2414, 0, 0.2472], ["O", "4i", 0.2981, 0, 0.5704], ["O", "4i", 0.3559, 0, 0.8817]], "relaxed_in": "PBE+D3", "starting_structure": "a measured one from the Crystallography Open Database", "before_relaxation": {"space_group": "C2/m", "cell": {"a": 15.11, "b": 3.744, "c": 9.169, "beta": 98.98}, "sites": [["Na", "4i", 0.4611, 0, 0.2658], ["Ti", "4i", 0.1144, 0, 0.0973], ["Ti", "4i", 0.1663, 0, 0.4364], ["Ti", "4i", 0.228, 0, 0.7709], ["O", "2a", 0, 0, 0], ["O", "4i", 0.0705, 0, 0.2924], ["O", "4i", 0.1266, 0, 0.6141], ["O", "4i", 0.1637, 0, 0.9132], ["O", "4i", 0.24, 0, 0.2447], ["O", "4i", 0.297, 0, 0.5713], ["O", "4i", 0.3567, 0, 0.883]]}}, "values": {"volume_Å3_per_atom": 12.2, "density_g_per_cm3": 3.51, "formation_energy_eV_per_atom": -2.915, "band_gap_eV": 3.05, "least_direct_gap_eV": 3.07, "magnetic_order": "none"}, "measured": ["Measured at an unlisted temperature: a = 15.110 Å, b = 3.744 Å, c = 9.169 Å and β = 98.98° (Kataoka et al., Chemistry of Materials, 2011; COD 4000748). The relaxed volume is the same. In the measured cell, the relaxed fractional coordinates put every atom within 0.04 Å of its measured place."], "notes_on_the_results": {"notes": ["Relaxed Na₂Ti₆O₁₃: space group C2/m, 21 atoms in the primitive cell, 12.20 Å³ per atom, 3.51 g/cm³", "Neighbours: Na has 6 O (2 at 2.45, 2 at 2.60 and 2 at 2.97 Å) [4 more O at 3.23 to 3.29 Å]. Ti1 and Ti3 have 6 O at 1.76 to 2.27 Å [TiO₆ octahedron, uneven bonds, angles 77 to 104°]. Ti2 has 6 O (4 at 1.81 to 1.95 and 2 at 2.19 to 2.23 Å) [TiO₆ octahedron, uneven bonds, angles 77 to 109°]. O1 has 2 Ti at 1.82 Å (180° apart). O2 has 2 Ti at 1.81 and 2.04 Å (108° apart) and 2 Na at 2.45 Å. O3 has 2 Ti at 1.84 and 1.93 Å (109° apart) and 2 Na at 2.60 Å. O4 has 2 Ti at 1.76 and 1.94 Å (169° apart) and 2 Na at 2.97 Å. O5 and O6 have 4 Ti (2 at 1.94 to 1.95 and 2 at 2.18 to 2.27 Å, the nearest two 146 to 148° apart). O7 has 3 Ti (2 at 1.92 and 1 at 2.06 Å). The shortest Ti–Ti distance is 3.07 Å, Na–Ti 3.37 Å and Na–Na 3.73 Å.", "Formation energy: −2.915 eV per atom, from bcc Na (space group Im-3m), ω-Ti (space group P6/mmm; PBE+D3 puts this form 15 meV per atom lower than hcp Ti) and O₂ molecules.", "Magnetism: no moments survive from a start with parallel spins.", "Band gap (PBE+D3): 3.05 eV, indirect, from Γ to a point near k = (1, 0.33, 0). The least direct gap is 3.07 eV, at a point near k = (1, 0.34, 0). Here k is in the reciprocal axes of the conventional cell."]}, "run_times": {"this_calculation": ["PBE+D3 single point, 2 runs (21 atoms): 16 s (48 k-points, spin-polarised) and 17 s (150 k-points) on 4 vCPUs (AMD EPYC).", "PBE+D3 relaxation (21 atoms, 48 k-points, 6 steps): 8 s on 16 vCPUs (AMD EPYC).", "PBE+D3 single point with band energies (21 atoms, 48 k-points, bands at 89 k-points): 15 s on 16 vCPUs (AMD EPYC).", "PBE+D3 single point with band energies (21 atoms, 48 k-points, bands at 35 k-points): 12 s on 4 vCPUs (AMD EPYC).", "s-dftd3, D3 dispersion energies at several volumes (21 atoms): 1 s on 4 vCPUs (Intel Xeon).", "Together these used 9.2 vCPU-minutes."]}}